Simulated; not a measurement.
{"formula": "YbPuRu2", "space_group": "R-3m", "property": "Bader charges", "method": {"name": "r²SCAN, with Bader's analysis of the density", "program": "our DFT code", "known_error": "In our tests on over 100 crystals, our DFT code's and VASP's mean charges of an element differed by 0.01 e in the median, and by about 0.3 e at most, in perchlorates, where our DFT code's match a calculation with all the electrons."}, "notes": ["A Bader charge is not an oxidation state: in a salt it's usually smaller, and in an alloy it also counts how the atoms share the space.", "Our own script averages the atoms' charges, and gives any maximum of the density on a bond between two like atoms of a non-metal or metalloid to those atoms.", "The values leave out spin–orbit coupling.", "The remaining notes are on the crystal's structure and ground state.", "r²SCAN binds trivalent Yb too weakly, by about 0.6 eV for each Yb atom beyond its usual error, and divalent YbCl₂ by 0.4, in our tests against measurement. It also puts Yb's filled 4f levels too high, which narrows the gap of a compound of divalent Yb or closes it.", "A partly filled 5f shell has several states in r²SCAN, and a calculation can end in one that is up to 0.1 eV per atom above the lowest, with another gap and another ranking of the magnetic orders. In our tests, r²SCAN's volumes for metals with moments on plutonium ran from 6% too small to 10% too large.", "The ground state's moments on plutonium are the spins alone, without the orbital moments that spin–orbit coupling brings. The real moments on plutonium, and their order, may be quite different, and in many such metals they vanish.", "Spin–orbit coupling, which is left out, splits the 5f bands of plutonium, and DFT can miss strong correlation in them, so the real states at the Fermi level may be quite different.", "r²SCAN can give a metal moments that are too large, or that the real one lacks, and can choose the wrong order."], "caution": "Some of these results are doubtful; see the notes after them.", "values": {"mean_charges_e": null}, "structure": {"cell": {"a": 5.014, "c": 10.705}, "sites": [["Yb", "3a", 0, 0, 0], ["Pu", "3b", 0, 0, 0.5], ["Ru", "6c", 0, 0, 0.2755]], "relaxed_in": "r²SCAN", "starting_structure": "a calculated one from the Alexandria database"}, "ground_state": {"method": "r²SCAN", "program": "our DFT code", "energy_above_hull_meV_per_atom": 0, "magnetic_order": "ferrimagnetic"}, "notes_on_the_results": {"notes": ["A run for this analysis departs from the ground state's: a moment differs by 7.90 μB. So one of the two isn't converged, or they are in different states. For that reason its figures, which follow, don't count as the crystal's values.", "Bader charges, in e, as each element's mean: Yb +1.29, Pu +0.82 and Ru −1.05.", "The atoms' regions have mean volumes, in Å³, of: Yb 14.6, Pu 19.8 and Ru 21.6."]}, "run_times": {"this_property": ["Our DFT code, r²SCAN single point with Bader charges (4 atoms, 15×15×15 k-mesh, spin-polarised): 3.0 min on 16 vCPUs (AMD EPYC)."]}}